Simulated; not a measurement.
{"formula": "Ba2Zn4InSn3", "space_group": "P-4m2", "property": "orbital make-up of the electronic states", "method": {"name": "r²SCAN, with Löwdin's projections of the states", "program": "our DFT code", "known_error": "In our tests on 61 crystals, our DFT code and VASP agreed within 0.05 eV on a centre and 1 point on a share nine times in ten, but another choice of orbitals often changes a share by 10 to 60% of itself, and typically moves a centre by 0.1 eV, or by 0.3 for an early metal's d and 0.7 for a metal's p."}, "notes": ["Our DFT code projects the states on free atoms' orbitals, made orthogonal by Löwdin's method, and our own script averages over energy, so counts and shares are approximate.", "A shell's centre is the mean energy of the middle 80% of its filled states, over all its element's atoms, and its marks are the means around their 10% and 90% points. Its count includes its share of the bonds, so a formally empty shell has one too.", "In our tests against measurement (in arXiv:1505.05245 and arXiv:2007.11150), r²SCAN put the d states of Zn and Cd 1.6 to 3.2 eV too high.", "Energies are from the Fermi level, and states are counted down to −17 eV. A shell may have gaps between its marks, so its centre is a mean and needn't be a level. Weight in a distant band can pull a mark far out, and the centre too.", "Densities of states are of both spins, and are converged to about 5%, except beside narrow peaks and in dips. Those at the Fermi level are averaged over about 0.1 eV, so beside a steep edge they take in its tail.", "The rest of the states lies in shells that aren't named, such as most elements' outer s, or in no orbital, as between the atoms. Most metals' empty p shells aren't projected on, so their neighbours' counts and shares take in part of that weight.", "The empty d shell of Ba is projected on for the shares, and not for the counts.", "The d shell of Ba is wide enough to take in part of the neighbours' states, so its weight at the Fermi level can be too high.", "These states are calculated without spin–orbit coupling, which would split Ba 5p, In 5p and Sn 5p."], "structure": {"cell": {"a": 4.711, "c": 11.45}, "sites": [["Ba", "2g", 0, 0.5, 0.2412], ["Zn", "1a", 0, 0, 0], ["Zn", "1b", 0.5, 0.5, 0], ["Zn", "2g", 0, 0.5, 0.6366], ["In", "1c", 0.5, 0.5, 0.5], ["Sn", "1d", 0, 0, 0.5], ["Sn", "2g", 0, 0.5, 0.872]], "relaxed_in": "r²SCAN", "starting_structure": "a calculated one from the Alexandria database"}, "values": {"filled_shells": {"Ba 5p": {"electrons_per_atom": 6.0, "centre_eV": -13.77, "lower_mark_eV": -13.9, "upper_mark_eV": -13.3}, "Zn 3d": {"electrons_per_atom": 10.0, "centre_eV": -7.52, "lower_mark_eV": -7.8, "upper_mark_eV": -7.3}, "In 5s": {"electrons_per_atom": 1.5, "centre_eV": -5.18, "lower_mark_eV": -8.5, "upper_mark_eV": -1.5}, "In 5p": {"electrons_per_atom": 2.7, "centre_eV": -2.64, "lower_mark_eV": -7.9, "upper_mark_eV": -0.5}, "Sn 5s": {"electrons_per_atom": 1.7, "centre_eV": -7.39, "lower_mark_eV": -9.1, "upper_mark_eV": -3.3}, "Sn 5p": {"electrons_per_atom": 3.8, "centre_eV": -2.41, "lower_mark_eV": -5.9, "upper_mark_eV": -0.6}}, "states_at_the_fermi_level_per_eV_per_atom": 0.27, "mean_states_per_eV_per_atom_in_ranges_from_the_fermi_level": {"−1.5 to 0 eV": 0.44, "−0.3 to 0 eV": 0.3, "0 to 0.3 eV": 0.26, "0 to 1.5 eV": 0.27}, "shares_at_the_fermi_level_percent": {"Sn 5p": 40, "Ba 5d": 21, "In 5p": 15, "In 5s": 3, "Sn 5s": 3, "Zn 3d": 1, "the rest": 16}, "states_at_the_fermi_level_per_eV_per_atom_of_its_element": {"Ba 5d": 0.29, "Zn 3d": 0.009, "In 5s": 0.083, "In 5p": 0.4, "Sn 5s": 0.026, "Sn 5p": 0.36}}, "ground_state": {"method": "r²SCAN", "program": "our DFT code", "energy_above_hull_meV_per_atom": 0, "magnetic_order": "none"}, "notes_on_the_results": {"notes": ["Within 1.5 eV of the Fermi level the density of states, per eV and atom and averaged over about 0.1 eV, is highest (0.58) at −1.10 eV. It stays above half of that from −2.73 to −0.03 eV, which reaches beyond those 1.5 eV. Within 1.5 eV of the Fermi level it is lowest (0.13) at +0.45 eV."]}, "run_times": {"this_property": ["Our DFT code, r²SCAN single point with density of states, 2 runs (10 atoms, 192 k-points, 1,176-point k-mesh for the density of states): 41 to 45 s each on 16 vCPUs (AMD EPYC).", "Of these, the runs added for the analysis of the shells (methods run: r²SCAN) used 11 vCPU-minutes.", "Of these, the runs added for the analysis of the Fermi level (methods run: r²SCAN) used 12 vCPU-minutes.", "A calculation may also rest on runs that weren't added for it."]}}